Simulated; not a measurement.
{"step": "CHCCH* → CHCC* + H*", "face": "Mo(321)", "about": "Part of a network of reactions for the thermal atomic layer deposition of Mo on itself. The slab was cut from the crystal at rev-vdW-DF2's lattice (a = 3.149 Å), and is 8.2 Å thick, with its lowest 45% of atoms held. It has narrow (110) terraces, between close-packed steps. In rev-vdW-DF2's tests of this slab with Cl, CO and an adatom, a finer k-mesh than the energies' moved an energy of adsorption by up to 0.02 eV (0.9%), a wider cell (where the site was the same) by 0.010 eV (0.5%), and more held layers by 0.007 eV (0.4%), where the percentages are of those energies' mean size.", "method": "Plane-wave PAW DFT in our DFT code. rev-vdW-DF2 made the structures and vibrations, from starts that learned potentials proposed, and r²SCAN+rVV10, optB88-vdW and RPBE are single points on those structures. optB88-vdW is close kin to rev-vdW-DF2, so their agreement shows little, and RPBE has no dispersion, so it binds large fragments too weakly. A star marks what is adsorbed. Each fragment is alone in its cell on a clean face, where a film that grows is crowded and rough. Energies are electronic, with no zero-point energy unless they say so. The slab is Mo66, with its lowest 30 atoms held, in a cell of 1.11 nm² by 22.5 Å, with a dipole correction. Its k-mesh is 2×2 shifted for structures and 3×3 for energies, which are extrapolated from a Gaussian smearing of 0.2 eV. Each energy had a search for lower electronic states. rev-vdW-DF2's also tested for a magnet, and the other methods have spin only where it found one. Wavenumbers are with the slab held still, so by the reduced mass the stretch of a bond to one of its atoms is too low, by up to about half where that atom is much the lighter. Reactants and products are each at their lowest found, and apart, from runs that aren't among those timed here. Atoms count as bonded within 1.22 times the sum of their covalent radii plus 0.1 Å, and hollows of different stacking aren't told apart.", "search": "The learned potential PET-MAD began 18 scans and 40 guesses with the bonds half made, and refined the lowest, which it also tried at 24 other places. Another learned potential climbed from 32 copies of the lowest tops. DFT tried 4 of the lowest paths, and a lower one may exist. Moves between sites and conformers are taken to be faster than the step. One calculator jumped between all these structures, which is the likely cause of any warning on its trajectory's energy.", "known_errors": ["Against 15 barriers of small molecules on Ru, Rh, Ir and NiAl, derived from measurements (three are those of functionals that match molecular beams, one of them RPBE), the mean absolute error was 0.41 eV (46% of the mean size) in rev-vdW-DF2, 0.50 (55%) in r²SCAN+rVV10, 0.35 (39%) in optB88-vdW and 0.16 (18%) in RPBE. On average rev-vdW-DF2 put the 7 from the gas 0.56 eV (77%) too low, the 5 splittings on the surface 0.29 eV (31%) too low and the 3 recombinations 0.28 eV (22%) too high. In rev-vdW-DF2, 29 differences between them of over 0.2 eV (0.87 on average) were 58% off, and 86% had the right sign. So rev-vdW-DF2 missed our pass mark (0.2 eV and 25%, with differences under 50% off and 85% right in sign). RPBE met it. Trends between faces are barely tested. No measured case had a halogen, a precursor or a large ligand, or was on Mo or a silicide.", "A random 162 steps were searched again on PET-MAD alone, about three times as hard and from another seed. In rev-vdW-DF2 its top was over 0.1 eV lower (about 14% of a typical barrier) in 24, and that much higher in 11. Only 10 of the lower ones were converged saddles that lead to the products, and those were at most 0.5 eV lower.", "As a test of the program alone, VASP made r²SCAN+rVV10 single points on the same structures for 1099 steps of smaller fragments without spin. Its barriers differed from our DFT code's by a mean 0.004 eV (0.6% of their mean size), and by at most 0.03."], "outcome": "The top is a saddle that was converged on DFT's forces, with a negative curvature along its mode. DFT relaxations from its two sides gave the structures before and after it. Those could stop at 0.05 eV/Å, so either may be a shelf and no true minimum.", "top_above_the_reactants_eV": {"rev-vdW-DF2": 0.64, "r²SCAN+rVV10": 0.69, "optB88-vdW": 0.67, "RPBE": 0.66, "range": "0.05 eV, 8% of their mean size (0.05 eV without RPBE)"}, "reaction_energy_eV": {"rev-vdW-DF2": -0.49, "r²SCAN+rVV10": -0.57, "optB88-vdW": -0.53, "RPBE": -0.54, "range": "0.08 eV, 15% of their mean size (0.08 eV without RPBE)", "signs": "agree"}, "rates": {"about": "By transition-state theory, at kT/h over the highest in free energy of the top and the two sides, with no tunnelling, diffusion or count of equivalent paths. Where two fragments meet, a constant is per site, and is to be multiplied by both coverages. The adsorbate's atoms vibrate harmonically on a rigid slab, with imaginary modes and those under 50 cm⁻¹ raised to that, which understates the entropy of what is loosely bound.", "°C": [200, 300, 400], "forward": {"rev-vdW-DF2_zero_point_change_to_the_top_eV": -0.13, "rev-vdW-DF2_prefactor_over_the_top_at_300_°C_per_s": "1.6e+13", "log10_rate_constant_per_s": {"rev-vdW-DF2": [7.6, 8.7, 9.4], "r²SCAN+rVV10": [7.1, 8.3, 9.1], "optB88-vdW": [7.3, 8.4, 9.2], "RPBE": [7.5, 8.5, 9.3], "range": [0.5, 0.4, 0.3], "range_without_RPBE": [0.5, 0.4, 0.3]}}, "backward": {"rev-vdW-DF2_zero_point_change_to_the_top_eV": -0.05, "rev-vdW-DF2_prefactor_over_the_top_at_300_°C_per_s": "1.0e+13", "log10_rate_constant_per_s": {"rev-vdW-DF2": [1.3, 3.4, 4.9], "r²SCAN+rVV10": [0.0, 2.3, 3.9], "optB88-vdW": [0.6, 2.8, 4.4], "RPBE": [0.7, 2.9, 4.4], "range": [1.3, 1.1, 1.0], "range_without_RPBE": [1.3, 1.1, 1.0]}}}, "in_rev-vdW-DF2": {"apart": {"CHCCH*": "C to 2 Mo; C to 3 Mo (×2); H to 1 Mo", "CHCC*": "C to 3 Mo (×2); C to 2 Mo", "H*": "H to 2 Mo"}, "along_the_path": {"before": {"eV_against_the_top_on_the_structures_mesh": -0.4, "parting_C4–H5_Å": 1.16, "bonded": "C to 2 Mo; C to 3 Mo (×2); H to 1 Mo"}, "top": {"eV_against_the_top_on_the_structures_mesh": 0.0, "parting_C4–H5_Å": 1.54, "bonded": "C to 2 Mo; C to 3 Mo (×2); H to 1 Mo"}, "after": {"eV_against_the_top_on_the_structures_mesh": -1.01, "parting_C4–H5_Å": 2.8, "bonded": "C to 2 Mo; C to 3 Mo (×2); H to 3 Mo"}}, "at_the_top": {"bonds_to_the_slab_Å": {"C1–Mo(s)": [2.15, 2.23], "C3–Mo(s)": [2.21, 2.36, 2.41], "C4–Mo(s)": [2.13, 2.18, 2.23], "H5–Mo(s)": [1.79]}, "own_bonds_Å": {"C1–H2": 1.09, "C1–C3": 1.38, "C3–C4": 1.4}, "bader_charge_e": -1.65, "bader_charges_e": {"C1": -0.46, "H2": 0.08, "C3": -0.48, "C4": -0.64, "H5": -0.14}, "work_function_eV": {"clean": 4.45, "with_it": 4.42}, "d_band_centre_of_the_bonded_atoms_when_clean_eV": -0.19, "largest_move_of_a_slab_atom_Å": 0.17, "wavenumbers_cm-1": "1016i 226 274 310 334 348 456 484 599 674 924 964 1465 1655 3050", "structure_Å": "C1 0.00 0.00 1.59; H2 0.04 0.01 2.68; C3 0.72 0.81 0.74; C4 1.73 1.72 0.41; H5 2.90 0.76 0.67; Mo(s) -1.52 0.41 0.12; Mo(s) 0.58 -1.48 0.03; Mo(s) 0.61 1.16 -1.44; Mo(s) 3.55 1.74 -0.69; Mo(s) 1.58 3.63 -0.63"}}, "run_times": ["a search for a fragment's poses with the learned potential PET-MAD (71 atoms): 284 s on 16 vCPUs (AMD EPYC).", "a search for a step's saddles with the learned potential PET-MAD (71 atoms): 286 s on 16 vCPUs (Intel Xeon).", "rev-vdW-DF2 search for a saddle and its ends in our DFT code, with the learned potential PET-MAD choosing the steps, 2 runs (71 atoms): 328 to 623 s each on 16 vCPUs (AMD EPYC).", "rev-vdW-DF2 relaxation of a slab in our DFT code (66 atoms): 29 s on 16 vCPUs (AMD EPYC).", "rev-vdW-DF2 single point on a slab in our DFT code, with a search for lower electronic states, 3 runs (66 to 71 atoms): 15 to 340 s each on 16 vCPUs (AMD EPYC).", "r²SCAN+rVV10 single point on a slab in our DFT code, with a search for lower electronic states, 2 runs (66 to 71 atoms): 109 to 153 s each on 16 vCPUs (AMD EPYC).", "optB88-vdW single point on a slab in our DFT code, with a search for lower electronic states, 2 runs (66 to 71 atoms): 31 to 73 s each on 16 vCPUs (AMD EPYC).", "RPBE single point on a slab in our DFT code, with a search for lower electronic states, 2 runs (66 to 71 atoms): 29 to 58 s each on 16 vCPUs (AMD EPYC, Intel Xeon).", "searches for saddles and their ends with a learned potential, and not DFT (71 atoms): 16 s on one shared H100.", "rev-vdW-DF2 force constants of an adsorbate by finite differences in our DFT code (71 atoms): 345 s on 16 vCPUs (AMD EPYC)."]}